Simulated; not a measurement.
{"formula": "Mg2BeCl6", "space_group": "C2/c", "property": "electric field gradients and quadrupole couplings", "method": {"name": "r²SCAN+rVV10", "program": "dft", "known_error": "In our tests on 74 crystals, 83 quadrupole couplings of various elements lay typically 10% from the measured ones, and within 25% four times in five, though small ones can be far off."}, "notes": ["The gradients are for atoms at rest. Vzz is the tensor's principal value of largest size. A coupling is the size of eQVzz/h, for the isotope's tabulated quadrupole moment Q (Stone, IAEA, INDC(NDS)-0833, 2021). A site's number counts its element's sites in the structure's order.", "The remaining notes are on the crystal's structure and ground state.", "The gap of a halide in r²SCAN+rVV10 is typically 25 to 35% too narrow, by our tests."], "caution": "Some of these results are doubtful; see the notes after them.", "values": {"sites": {"Mg": {"Vzz_1e21_V_per_m2": 1.47, "asymmetry": 0.47, "isotope": "25Mg", "quadrupole_coupling_size_MHz": 7.09, "highest_NQR_line_MHz": 2.04}, "Be": {"Vzz_1e21_V_per_m2": -0.056, "asymmetry": 0.37, "isotope": "9Be", "quadrupole_coupling_size_MHz": 0.072, "highest_NQR_line_MHz": 0.037}, "Cl1": {"Vzz_1e21_V_per_m2": -8.62, "asymmetry": 0.99, "isotope": "35Cl", "quadrupole_coupling_size_MHz": 17.0, "highest_NQR_line_MHz": 9.81}, "Cl2": {"Vzz_1e21_V_per_m2": 9.19, "asymmetry": 0.52, "Vzz_axis": "at 20° to its shortest bond (to Be)", "isotope": "35Cl", "quadrupole_coupling_size_MHz": 18.2, "highest_NQR_line_MHz": 9.48}, "Cl3": {"Vzz_1e21_V_per_m2": -5.88, "asymmetry": 0.99, "isotope": "35Cl", "quadrupole_coupling_size_MHz": 11.6, "highest_NQR_line_MHz": 6.69}}}, "structure": {"cell": {"a": 12.875, "b": 13.299, "c": 5.889, "beta": 119.4}, "sites": [["Mg", "8f", 0.2076, 0.0907, 0.3997], ["Be", "4e", 0, 0.315, 0.25], ["Cl", "8f", 0.1027, 0.4005, 0.5677], ["Cl", "8f", 0.109, 0.236, 0.1565], ["Cl", "8f", 0.1505, 0.0726, 0.7185]], "relaxed_in": "r²SCAN+rVV10", "starting_structure": "a calculated one from the Alexandria database"}, "ground_state": {"method": "r²SCAN+rVV10", "program": "dft", "energy_above_hull_meV_per_atom": 94, "magnetic_order": "none"}, "notes_on_the_results": {"notes": ["By Löwdin's projections, Cl1's p orbital along the axis of Vzz holds 1.93 electrons, and the two across it 1.80 each on average; Cl2's p orbital along the axis of Vzz holds 1.73 electrons, and the two across it 1.90 each on average; Cl3's p orbital along the axis of Vzz holds 1.97 electrons, and the two across it 1.89 each on average. These counts move charge from anions to cations, so they compare only between sites with like neighbours, and to about 0.03 electron. In our tests an imbalance of under 0.2 electron followed the gradient poorly.", "Where the asymmetry is near 1, Vzz's sign and axis say little.", "The remaining notes are on the crystal's structure and ground state.", "The crystal's relaxation moved far from the starting structure."]}, "run_times": {"this_property": ["r²SCAN+rVV10 single point with electric field gradients (18 atoms, 90 k-points): 12 s on 16 vCPUs (Intel Xeon).", "r²SCAN+rVV10 single point (18 atoms, 90 k-points): 18 s on 16 vCPUs (Intel Xeon).", "Together these used 8.0 vCPU-minutes."]}}